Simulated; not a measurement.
{"material": "A free film of tetragonal (P4₂/nmc) HfO2 with (110) faces, 6 layers of cations thick, at -3% biaxial strain, bare", "series": ["A free film of tetragonal (P4₂/nmc) HfO2 with (110) faces, 6 layers of cations thick, bare. What changes is the strain.", "A free film of HfO2 with faces that come from the fluorite cube's {100}, 6 layers of cations thick, at -3% biaxial strain, bare. What changes is the phase and its face.", "A free film of a compound in the phase tetragonal (P4₂/nmc) with (110) faces, 6 layers of cations thick, at -3% biaxial strain, bare. What changes is the compound."], "method": "Plane-wave PAW DFT in VASP 6.6.1, with static nuclei and a 600 eV cutoff, on a neutral periodic film of Hf12O24 with 14 Å of vacuum and a dipole correction. It was cut from the crystal's r²SCAN+rVV10 structure (indexed on a cell of 3.565, 3.565 and 5.157 Å at 90.0°, 90.0° and 90.0°), with a face of 4.891 × 5.002 Å at 90.0°. Energies are on a 2×2 k-mesh that is shifted off Γ. Levels are on a 2×2 one with Γ, which can miss a band's edge, and so are HSE06's energies, as differences from r²SCAN+rVV10's. One-shot HSE06 is HSE06's energy and levels on r²SCAN+rVV10's orbitals, without self-consistency. There is no vibrational energy, substrate or electrode. The learned potential PET-MAD, with an electrostatic term of ours, relaxed 140 arrangements of a face on 1 cut between the layers of cations, with the inside held, and then 18 whole films. It also relaxed 25 starts made from the forms that like films take at another thickness or strain, in a smaller cell or in a like compound. With steps from PET-MAD, r²SCAN+rVV10 relaxed 4 structures, and this is the lowest that keeps the phase. The others ended -1.51, -1.79 and -1.99 eV from it. No larger cell was searched, and no other phase unless this film or a like one fell into it. Every atom was free, with no symmetry. The other functionals' values are single points on that structure and on its crystal's. By our own marks, a film keeps its phase if at most a twentieth of its middle layers' bonds break, as few are new, and as vectors they lie within 0.3 Å of the crystal's on average, and keep 40% of the differences between their lengths. A bond that moves by over 1.2 Å counts as broken.", "known_errors": ["r²SCAN+rVV10's bare surface energies, as means over Wulff shapes, against 17 measured on oxides, nearly all by calorimetry on powders: 28% off on average (our mark is 25%), and 7 are too large in size; the changes between them are 79% off (mark 50%), and 37 of 49 go the right way. This missed our marks. The measurements disagree too: monoclinic ZrO2 has 3.45 J/m² by its heat of solution (Radha et al., 2009), and 1.93 by that of adsorbing water (Drazin and Castro, 2015).", "r²SCAN+rVV10's shifts of the outer atoms, against 18 from diffraction on TiO2, Al2O3, MgO and ZnO: 64% off on average (our mark is 40%), and 12 are too large in size; 16 of 18 have the right sign. This missed our marks.", "The crystals' ionisation energies in HSE06, one-shot or self-consistent, against 9 from photoemission on oxides and GaN: 7% off on average (our mark is 10%), and 3 are too large in size; the changes between them are 71% off (mark 50%), and 24 of 27 go the right way. This missed our marks.", "A search with twice the effort, from another seed, found a lower form, by over 0.02 J/m², in 0 of 40 bare films that keep their phase. The largest gain was 0.00 J/m², or 0% of their mean surface energy.", "The records give the forms so found, but a film with no such start may have missed as much.", "In PBEsol, Quantum ESPRESSO's energies for each area differ from VASP's by 1.1% on average, in 82 of our bare films.", "On average over the 348 of our bare HfO2 films that had both, one-shot HSE06 differs from self-consistent HSE06 by 0.3% in the energy for each area, +0.05 eV (+0.6%) in the ionisation energy and +0.13 eV (+2.5%) in the gap.", "Another code, our DFT code, with its own PAW files, puts the polar, antipolar and tetragonal crystals' r²SCAN+rVV10 energies over the monoclinic's within 2.1 meV per cation of VASP's, and within 3.5%."], "doubts": ["Some of these results are doubtful; see the notes after them."], "thickness_at_the_crystal's_density_nm": 1.53, "r²SCAN+rVV10_phase": "Of the 48 bonds that its middle has as cut, it has broken 0, and it has made 0 new. As vectors they lie 0.13 Å from the crystal's, and have 87% of the differences between their lengths. The coordination there is 7.1. So it keeps its phase. It is only metastable, as another film that was found lies 1.99 eV a cell (166 meV per cation) lower in r²SCAN+rVV10, at the same lattice. Of the 48 bonds that that one's middle has as cut, it has broken 6, and it has made 0 new. As vectors they lie 0.65 Å from the crystal's, and have -47% of the differences between their lengths. The coordination there is 6.6. So it has left its phase, as it was cut. Of the compound's crystals that we calculated, each turned and strained to fit, the nearest to its middle is polar orthorhombic (Pca2₁), with the atoms a root-mean-square 0.05 Å off, and the next is rhombohedral (R3), at 0.29 Å.", "energies": {"about": "The film's energy over that of its crystal under the same strain, for the area of its two faces, so it's their mean.", "surface_energy_J_per_m2": {"r²SCAN+rVV10": 2.059, "r²SCAN": 1.748, "PBEsol": 1.698, "LDA": 2.067, "one-shot HSE06": 1.615, "HSE06": 1.61, "spread_as_percent_of_the_main_value": 22}, "the_compound's_usual_phase": "monoclinic (P2₁/c)", "the_film's_energy_over_that_phase's_crystal_meV_per_cation": {"r²SCAN+rVV10": 749.2, "r²SCAN": 707.5, "PBEsol": 657.4, "LDA": 676.7, "one-shot HSE06": 668.0, "HSE06": 665.4}, "its_own_crystal's_part_of_that_meV_per_cation": {"r²SCAN+rVV10": 225.2, "r²SCAN": 262.6, "PBEsol": 225.4, "LDA": 150.7, "one-shot HSE06": 257.0, "HSE06": 255.8}}, "r²SCAN+rVV10_stress": {"about": "The film's stress beyond its crystal's, as the mean of its two faces. It's positive where a face would shrink, and x is along the cell's first axis.", "surface_stress_N_per_m": {"xx": 5.82, "yy": 6.88, "xy": 0.04}, "the_crystal's_own_GPa": {"xx": -19.2, "yy": -14.87, "xy": 0.0}}, "levels_eV": {"the_top's_vacuum_over_the_bottom's": {"r²SCAN+rVV10": 0.0, "r²SCAN": 0.0, "PBEsol": 0.0, "LDA": 0.0, "HSE06": 0.01}, "about_the_edges": "Against the vacuum beside each face. The film's own edges are its last filled and first empty levels, wherever in the film they lie. The crystal's edges are those of the bulk, placed by the mean potential at the middle layers' cations, so they leave out surface states and confinement.", "the_film's_own_edges": {"r²SCAN+rVV10": {"top": {"ionisation_energy": 7.93, "electron_affinity": 3.69}, "bottom": {"ionisation_energy": 7.93, "electron_affinity": 3.69}, "gap": 4.24}, "one-shot HSE06": {"top": {"ionisation_energy": 8.72, "electron_affinity": 3.21}, "bottom": {"ionisation_energy": 8.72, "electron_affinity": 3.2}, "gap": 5.52}, "HSE06": {"top": {"ionisation_energy": 8.68, "electron_affinity": 3.28}, "bottom": {"ionisation_energy": 8.68, "electron_affinity": 3.28}, "gap": 5.4}}, "the_crystal's_edges": {"r²SCAN+rVV10": {"top": {"ionisation_energy": 8.43, "electron_affinity": 3.55}, "bottom": {"ionisation_energy": 8.42, "electron_affinity": 3.55}, "gap": 4.88}, "one-shot HSE06": {"top": {"ionisation_energy": 9.15, "electron_affinity": 3.05}, "bottom": {"ionisation_energy": 9.14, "electron_affinity": 3.04}, "gap": 6.1}, "HSE06": {"top": {"ionisation_energy": 9.19, "electron_affinity": 3.18}, "bottom": {"ionisation_energy": 9.19, "electron_affinity": 3.17}, "gap": 6.01}}}, "r²SCAN+rVV10_structure": {"about": "Coordinations are Hoppe's effective ones, with their weighted bond lengths. An anion's charge is Bader's, with its hydrogens'. A face's anions are those down to 1.2 Å under its outer layer of cations.", "space_group_within_0.05_A": "P222_1", "its_cut_leaves_two_like_faces": true, "the_crystal": {"coordination": 7.3, "bond_A": 2.136, "bader_charge_e": 2.67, "anions": ["8 O on 4 cations at 2.17 Å, -1.33 e"]}, "layers_of_cations_from_the_top": {"coordination": [4.9, 6.7, 7.1, 7.1, 6.7, 4.9], "bond_A": [2.046, 2.121, 2.136, 2.135, 2.122, 2.046], "bader_charge_e": [2.58, 2.66, 2.66, 2.66, 2.66, 2.58]}, "spacings_between_them_A": [2.628, 2.583, 2.564, 2.583, 2.628], "their_changes_from_the_crystal's_percent": [3.0, 1.2, 0.5, 1.2, 3.0], "each_face's_anions_and_any_foreign_ones_inside": {"top": ["2 O on 2 cations at 2.01 Å, -1.26 e", "2 O on 4 cations at 2.20 Å, -1.32 e"], "bottom": ["2 O on 2 cations at 2.01 Å, -1.26 e", "2 O on 4 cations at 2.20 Å, -1.32 e"]}, "cell_A": [[4.891, 0.0, 0.0], [0.0, 5.002, 0.0], [0.0, 0.0, 29.0]], "fractional_positions": {"O": "0.7507 0.7475 0.7578; 0.2499 0.2536 0.7578; 0.7501 0.2412 0.6895; 0.2507 0.7600 0.6895; 0.7450 0.7399 0.6690; 0.2558 0.2614 0.6690; 0.7408 0.2774 0.5948; 0.2598 0.7236 0.5948; 0.7506 0.7820 0.5835; 0.2500 0.2189 0.5835; 0.2508 0.7824 0.5001; 0.7498 0.2183 0.5001; 0.7509 0.7077 0.5000; 0.2498 0.2931 0.5000; 0.2513 0.2183 0.4164; 0.7492 0.7821 0.4164; 0.7603 0.2776 0.4052; 0.2402 0.7229 0.4052; 0.7564 0.7387 0.3310; 0.2443 0.2615 0.3310; 0.7502 0.2404 0.3106; 0.2505 0.7598 0.3106; 0.7500 0.7470 0.2422; 0.2505 0.2532 0.2422", "Hf": "0.0003 0.0005 0.7249; 0.5003 0.5005 0.7229; 0.0003 0.5005 0.6338; 0.5003 0.0005 0.6328; 0.5003 0.5004 0.5460; 0.0003 0.0004 0.5424; 0.5003 0.0004 0.4577; 0.0003 0.5003 0.4539; 0.0002 0.0002 0.3672; 0.5003 0.5002 0.3663; 0.0003 0.5001 0.2772; 0.5003 0.0001 0.2750"}}, "notes_on_the_results": {"doubts": ["Any faces with which it leaves its phase are passed over, so its faces needn't be those that it has at other thicknesses.", "No barrier towards the lower film was calculated, so this one may only rest on a shoulder on the way there."]}, "run_times": ["a crystal's r²SCAN+rVV10 relaxation in VASP, with steps from PET-MAD, 7 runs (12 atoms): 264 to 595 s each on 8 vCPUs (AMD EPYC).", "a search of the faces with the learned potential PET-MAD, 2 runs (36 atoms): 196 to 370 s each on 16 vCPUs (AMD EPYC, Intel Xeon).", "a film's r²SCAN+rVV10 relaxation in VASP, with steps from PET-MAD, 4 runs (36 atoms): 525 to 707 s each on 16 vCPUs (AMD EPYC).", "relaxations with the learned potential PET-MAD, 4 runs (36 atoms): 45 to 90 s each on 8 vCPUs (AMD EPYC, Intel Xeon).", "a film's single points in VASP, in r²SCAN+rVV10, r²SCAN, PBEsol and the LDA, with Bader's charges by critic2 (36 atoms): 425 s on 16 vCPUs (AMD EPYC).", "a film's one-shot HSE06 single point in VASP, after one in r²SCAN+rVV10 (36 atoms): 346 s on 16 vCPUs (AMD EPYC).", "a film's HSE06 single point in VASP, after one in r²SCAN+rVV10 (36 atoms): 2,315 s on 32 vCPUs (Intel Xeon).", "a crystal's single points in VASP, in r²SCAN+rVV10, r²SCAN, PBEsol and the LDA, with Bader's charges by critic2, 3 runs (12 atoms): 155 to 288 s each on 8 vCPUs (AMD EPYC).", "a crystal's one-shot HSE06 single point in VASP, after one in r²SCAN+rVV10, 4 runs (12 atoms): 98 to 157 s each on 8 vCPUs (AMD EPYC).", "a crystal's HSE06 single point in VASP, after one in r²SCAN+rVV10, 2 runs (12 atoms): 391 to 412 s each on 16 vCPUs (Intel Xeon).", "a crystal's HSE06 single point in VASP, after one in r²SCAN+rVV10, 2 runs (12 atoms): 583 to 947 s each on 32 vCPUs (AMD EPYC).", "a crystal's r²SCAN+rVV10 relaxation in VASP, with steps from PET-MAD, 3 runs (12 to 24 atoms): 415 to 482 s each on 16 vCPUs (AMD EPYC).", "a crystal's single points in VASP, in r²SCAN+rVV10, r²SCAN, PBEsol and the LDA, with Bader's charges by critic2 (12 atoms): 176 s on 16 vCPUs (AMD EPYC)."]}